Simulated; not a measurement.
{"formula": "BaMg4Au2", "space_group": "P4_2/mnm", "property": "optical response and colour of a metal", "method": {"name": "r²SCAN", "program": "dft", "known_error": "In our tests on 21 metals, its reflectance near 633 nm missed the measured one by 4 percentage points in the median, but by 19 to 28 in copper, TiN and AuAl₂, and in an earlier test by 38 in VN."}, "notes": ["The spectrum is that of independent particles, without local fields or spin–orbit coupling. The free electrons' damping isn't calculated, but taken as 0.1 eV. The transitions between bands are smeared by 0.1 eV, and their lifetimes, which would smooth peaks and dips, are left out.", "A reflectance is a flat surface's at normal incidence, and the colour is that of its mirror reflection in daylight. They and ε are means over polarisations. The film is free-standing and has that mean ε, and the sunlight is AM1.5G. The sphere is far smaller than the wavelength, and a value for a range is a mean over photon energy.", "r²SCAN puts the filled d bands of Au too high, so any transitions from them begin too low, in a true metal by some tenths of an eV.", "The lowest plasmon is taken as the first energy at which ε₁ rises through zero with an ε₂ under 2, or under 5 if that zero is sharp. The strongest peak of energy loss can lie far higher. Over 8 eV ε₁ often grazes zero, so the plasmon can be many eV wide, and another zero could have counted. Its energy hasn't been tested against measurement."], "values": {"unscreened_plasma_energy_of_free_electrons_eV": 4.14, "least_unscreened_plasma_energy_over_polarisations_eV": 3.57, "polarisation_of_plasmon_and_onset": "along c", "lowest_plasmon_eV": 9.06, "interband_onset_eV": null, "reflectance_percent": {"450 nm": 69, "550 nm": 72, "633 nm": 71, "650 nm": 71}, "permittivity_at_633_nm": {"ε1": -14, "ε2": 18}, "interband_ε2": {"0.5 eV": 87, "0.75 eV": 46, "1 eV": 45, "1.25 eV": 37, "1.5 eV": 29, "2 eV": 18, "3 eV": 6.8, "5 eV": 3.3}, "plasmonic_quality_−ε1/ε2_at_633_nm": 0.79, "colour_CIELAB": {"L*": 88, "a*": -2, "b*": 2, "C*": 3}, "sunlight_absorbed_by_an_opaque_piece_percent": 29, "daylight_through_a_10_nm_film_percent": 25, "width_of_hyperbolic_range_eV": 0.0, "absorption_of_a_small_sphere_in_water_um2_per_um3": {"400 to 700 nm": 18, "700 to 1350 nm": 3.9}, "mean_interband_ε2_from_800_to_2500_nm": 45}, "structure": {"cell": {"a": 8.643, "c": 4.482}, "sites": [["Ba", "2a", 0, 0, 0], ["Mg", "8i", 0.1601, 0.5869, 0], ["Au", "4f", 0.2792, 0.2792, 0]], "relaxed_in": "r²SCAN", "starting_structure": "a calculated one, made by putting other elements into a structure from the Materials Project or the Crystallography Open Database and relaxing it with the learned potential PET-OMat"}, "ground_state": {"method": "r²SCAN", "program": "dft", "energy_above_hull_meV_per_atom": 0, "magnetic_order": "none"}, "notes_on_the_results": {"notes": ["The free electrons' plasma energy is 4.14 eV (3.6 across c and 5.1 along c). The plasmon is given for light polarised along c, where the crystal conducts best. With the transitions between bands, the lowest plasmon lies at 9.06 eV, where that polarisation's ε₁ rises through zero and ε₂, with the free electrons' part, is 0.92.", "Up to 8 eV, the mean ε₂ of the transitions between bands has a local peak of 3.6 at 5.4 eV. For light polarised along c, the ε₂ of the transitions between bands is already over 1 at 0.3 eV, the lowest energy that is looked at, so no onset is given. A clear window, in which it stays under 1 just above the plasmon, is looked for only where the plasmon lies under 5 eV.", "At 633 nm, depending on the polarisation, it reflects 68% across c and 76% along c, a contrast of 8 points.", "Between 0.5 and 5 eV, a small sphere of it in water absorbs with its most prominent peak at 4.06 eV, where its cross-section for each volume is 200 μm² per μm³ and ε is −3.2 + 2.0i. The sphere's plasmon needs ε₁ near −3.5 and a small ε₂."]}, "run_times": {"this_property": ["r²SCAN single point with independent-particle optics (14 atoms, 180 k-points, 45-point k-mesh for the optics, 194 bands, k·p interpolation between the k-points): 2.3 min on 4 vCPUs (AMD EPYC)."]}}